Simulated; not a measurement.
{"formula": "K3NpV2Se6", "space_group": "C2/m", "property": "band gap", "method": {"name": "HSE06, without phonons or spin–orbit coupling", "program": "dft", "known_error": "We have no test on such magnets, and in our tests on four magnetic dioxides of actinides HSE06 missed the measured gap by 0.3 eV on average."}, "notes": ["The least direct gap is taken within one spin.", "HSE06 can open a false gap in a magnetic chalcogenide, pnictide or intermetallic compound of V, Cr, Fe, Co or Ni that is really a metal, or make a real gap far too wide: in one of our tests three times the measured one.", "HSE06 with spin–orbit coupling isn't set up here for magnets.", "Spin–orbit coupling, which is left out, splits a partly filled f shell, and may change this gap markedly.", "Coordinates of k are in the reciprocal axes of the conventional cell.", "The remaining notes are on the crystal's structure and ground state.", "A partly filled 5f shell has several states in r²SCAN, and a calculation can end in one that is up to 0.1 eV per atom above the lowest, with another gap and another ranking of the magnetic orders.", "The ground state's moments on neptunium are the spins alone, without the orbital moments that spin–orbit coupling brings. The real moments on neptunium, and their order, may be quite different, or they may vanish.", "Without a U, r²SCAN+rVV10 can turn an insulating sulfide or selenide with moments into a metal, as r²SCAN did GaV₄S₈ in our tests, though most such metals had no gap in HSE06 either.", "r²SCAN+rVV10 can give a metal moments that are too large, or that the real one lacks, and can choose the wrong order."], "caution": "The crystal's structure or ground state is in some doubt; see the notes after the results.", "structure": {"cell": {"a": 6.863, "b": 11.888, "c": 7.827, "beta": 107.09}, "sites": [["K", "2a", 0, 0, 0], ["K", "4g", 0, 0.3378, 0], ["Np", "2d", 0, 0.5, 0.5], ["V", "4h", 0, 0.1671, 0.5], ["Se", "4i", 0.2108, 0, 0.6924], ["Se", "8j", 0.2416, 0.3234, 0.6943]], "relaxed_in": "r²SCAN+rVV10", "starting_structure": "a calculated one from the Alexandria database"}, "values": {"band_gap_eV": 0.13, "gap_type": "indirect", "valence_top_at": "zone-boundary point k = (0, 1, 0.5)", "conduction_bottom_at": "Γ", "least_direct_gap_eV": 0.26, "least_direct_gap_at": "zone-boundary point k = (0, 1, 0.5)", "band_gap_with_spin_orbit_eV": null}, "ground_state": {"method": "r²SCAN+rVV10", "program": "dft", "energy_above_hull_meV_per_atom": 6, "band_gap_eV": 0.0, "band_gap_with_spin_orbit_eV": 0.0, "magnetic_order": "ferromagnetic", "kind_of_order_is_decided_in_this_method": false}, "notes_on_the_results": {"notes": ["Both edges belong to the majority spin.", "The remaining notes are on the crystal's structure and ground state.", "The magnetic order is undecided, since the lowest states are too close to rank with confidence.", "The ground state's Fermi level lies about 0.1 eV below a gap of about 0.7 eV, with 1 hole between them for every 12 atoms. r²SCAN puts the filled 5f levels of neptunium too high and the empty ones too low, which can close a gap, and then makes its magnetic order unreliable."]}, "run_times": {"this_property": ["HSE06 single point with band energies, 3 runs (12 atoms, 48 k-points, spin-polarised): from 12 min to 22 min (both of those: bands at 9 k-points) on 16 vCPUs (Intel Xeon), summing to 50 min.", "PBEsol+U single point, 4 runs (12 atoms, 12 k-points, spin-polarised): 20 s to 4.4 min each on 4 vCPUs (Intel Xeon), summing to 6.1 min.", "PBEsol+U search for the lowest filling of the orbitals (12 atoms, 12 k-points, spin-polarised, light settings): 2.4 min on 4 vCPUs (Intel Xeon).", "Together these used 14 vCPU-hours."]}}